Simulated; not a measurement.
{"molecule": "VOCl3", "what": "The cross section and rate for the ionisation of trichlorooxovanadium by electrons, with its polarisability, in the gas", "formula": "Cl3OV", "about": "Each species is calculated as one molecule in vacuum, in its lowest form found. Molecules are chosen to fill series, and some have never been made.", "series": ["The ions of MOCl3, in the gas", "The ions of V(O)X3, in the gas", "The ions of VOClₙ, in the gas"], "method": {"structure": "The lowest form found of the neutral, a singlet, from starts that the learned potential OrbMol-v2 proposed. It was relaxed in ωB97X-D3(BJ), in PySCF.", "cross_section": "The binary-encounter-Bethe (BEB) model of Kim and Rudd (Phys. Rev. A 50, 3954), a formula with no fitted constant, on the binding and kinetic energies of Hartree–Fock orbitals from PySCF 2.15.1. Those are in def2-TZVP. The level with the largest share (95%) of the orbital that ωB97X-D3(BJ)'s ion lacks is moved to ωB97M-V's vertical ionisation energy, as is any that lies above that, and the others keep Hartree–Fock's energies, which are often too deep. The rates depend strongly on those levels, so they're rougher than the peak. It's the total over all the ions that a collision gives, but leaves out excitation followed by autoionisation. Orbitals of like energies are listed together. Atoms beyond Ne have that basis uncontracted, and SBKJC core potentials, after Huo and Kim (Chem. Phys. Lett. 319, 576). Ionisation from those cores is left out.", "on_G₀W₀'s_levels": "The same sum, on ωB97X-D3(BJ)'s orbitals in that basis, with their binding energies from PySCF's G₀W₀ (density-fitted, by analytic continuation), and with no level moved. Each estimates a band of the photoelectron spectrum, without spin–orbit coupling, though beyond about 20 eV a real band often breaks up into satellites. Levels that DFT puts deeper than 40 eV only keep DFT's energies, and are marked so. A level's make-up is Löwdin's, in the free atoms' orbitals.", "dipole_and_polarisability": "ωB97M-V without its VV10 term, in PySCF, with all electrons in x2c-TZVPPall and diffuse functions. The polarisability is the electronic part alone, from the dipole in small static fields."}, "checks_against_measurements": ["On 1 measured peak cross section of a transition metal's compound, BEB on Hartree–Fock's levels is off by 0.30 Å² (2.0%), but that is too few to judge. BEB on G₀W₀'s levels is off by 9.7%.", "The rates, and the cross sections away from the peak, aren't checked.", "On 23 measured first photoelectron bands of transition metals' compounds (mostly closed shells), G₀W₀ is off by a mean of 0.25 eV (2.6%) and at most 0.7 eV, which passes the limit of 5% that was set beforehand. Their deeper levels aren't checked.", "On 16 measured polarisabilities (of hydrides, halides, three metallocenes and OsO4), ωB97M-V is off by a mean of 0.31 Å³ (3.6%), which passes the limit of 6% that was set beforehand, as do its trends. It had no case like this one, so this counts as unchecked."], "doubts": ["Some of these results are doubtful; see the notes after them."], "vertical_ionisation_energy_eV": {"ωB97M-V": 11.88, "PBE0-D3(BJ)": 11.6, "r²SCAN-D4": 11.45, "B2GP-PLYP-D3(BJ)": 11.81, "CCSD(T)": 11.83}, "Hartree–Fock_orbitals_[binding_eV,kinetic_eV,electrons]": [[12.9, 24.5, 2, "moved to the ionisation energy"], [13.1, 28.8, 4], [14.1, 25.7, 2], [14.4, 24.6, 4], [15.3, 37.7, 4], [15.5, 26.0, 2], [16.9, 61.4, 4], [17.5, 83.0, 2], [30.3, 16.6, 6], [35.7, 87.5, 2], [62.5, 75.4, 6], [95.4, 41.7, 2], [562.4, 794.7, 2]], "BEB_cross_section_Å²": {"12 eV": 0.0115, "15 eV": 0.725, "20 eV": 3.59, "30 eV": 7.73, "50 eV": 11.4, "70 eV": 12.3, "100 eV": 12.2, "200 eV": 9.89, "500 eV": 5.93, "1000 eV": 3.62}, "its_peak": {"eV": 80, "Å²": 12.4}, "BEB_rate_coefficient_for_Maxwellian_electrons_m³_per_s": {"kT = 2 eV": {"value": 1.1e-16, "with_the_methods'_highest_and_lowest_ionisation_energies": [1.1e-16, 1.2e-16]}, "kT = 3 eV": {"value": 1.4e-15, "with_the_methods'_highest_and_lowest_ionisation_energies": [1.4e-15, 1.4e-15]}, "kT = 5 eV": {"value": 1.2e-14, "with_the_methods'_highest_and_lowest_ionisation_energies": [1.2e-14, 1.2e-14]}, "kT = 10 eV": {"value": 7.4e-14, "with_the_methods'_highest_and_lowest_ionisation_energies": [7.4e-14, 7.6e-14]}}, "on_G₀W₀'s_levels": {"G₀W₀_levels_[binding_eV,kinetic_eV,electrons,make-up]": [[12.0, 24.9, 2, "100% Cl 3p"], [12.1, 30.5, 4, "88% Cl 3p"], [12.9, 28.3, 2, "87% Cl 3p"], [13.2, 26.2, 4, "88% Cl 3p"], [13.9, 42.5, 4, "70% Cl 3p, 23% V 3d"], [14.2, 27.3, 2, "82% Cl 3p"], [14.9, 65.5, 4, "52% O 2p, 34% V 3d"], [14.9, 82.6, 2, "51% O 2p, 30% V 3d"], [25.5, 16.9, 6, "91% Cl 3s"], [29.4, 88.9, 2, "82% O 2s"], [52.9, 74.0, 6, "97% V 3p", "DFT's"], [80.4, 40.9, 2, "96% V 3s", "DFT's"], [525.5, 793.8, 2, "100% O 1s", "DFT's"]], "BEB_cross_section_Å²": {"12 eV": 0.00214, "15 eV": 1.4, "20 eV": 4.89, "30 eV": 9.51, "50 eV": 13.4, "70 eV": 14.3, "100 eV": 14.0, "200 eV": 11.3, "500 eV": 6.72, "1000 eV": 4.09}, "its_peak": {"eV": 76, "Å²": 14.3}, "BEB_rate_coefficient_for_Maxwellian_electrons_m³_per_s": {"kT = 2 eV": 1.8e-16, "kT = 3 eV": 2e-15, "kT = 5 eV": 1.6e-14, "kT = 10 eV": 9.3e-14}, "agreement": "Its first level, at 11.98 eV, is 1% above ωB97M-V's vertical ionisation energy without its spin–orbit shift. Its peak is 16% above that on Hartree–Fock's levels, and its rate at kT = 3 eV is 49% above theirs."}, "in_ωB97M-V": {"dipole_moment_D": 0.43, "mean_polarisability_Å³": 12.1}, "atoms_in_ωB97X-D3(BJ)_Å": "V 0.000 0.000 0.000; O 0.360 -1.487 0.054; Cl 0.092 0.633 -2.027; Cl 1.404 1.068 1.186; Cl -1.966 0.235 0.772", "notes_on_the_results": {"doubts": ["In the reference determinant of B2GP-PLYP-D3(BJ), VOCl3⁺ at the neutral's structure is a mixture of spins (⟨S²⟩ is 1.00, against 0.75 for a pure doublet), which makes B2GP-PLYP-D3(BJ) less sure."]}, "run_times": ["ωB97X-D3(BJ) relaxations of a neutral species, with its vibrations, and its single points in four functionals and with spin–orbit coupling, and its ions at that structure, its Hartree–Fock orbitals and its dipole in small fields, in PySCF (5 atoms): 589 s on 4 vCPUs (AMD EPYC).", "ωB97X-D3(BJ) single points of a neutral and its cation, with the neutral's Hartree–Fock orbitals and G0W0 levels, in PySCF (5 atoms): 76 s on 4 vCPUs (AMD EPYC)."]}